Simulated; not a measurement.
{"formula": "RuS2", "space_group": "Pa-3", "property": "surface energy and band edges", "of": {"face": "(1 1 0)", "termination": "S, with Ru2S2 at 1.10 Å beneath it as cut"}, "method": {"name": "r²SCAN on a slab, with HSE06 for the band edges that are marked so", "program": "our DFT code", "known_error": "In our tests on ten faces, ionisation energies were on average 0.4 eV off in HSE06 and 0.8 in r²SCAN, and up to 1.1 and 1.7 too low (MgO), and seven faces' affinities 0.3 and 0.4 eV off on average, and up to 0.9 and 1.2; the surface energy is untested."}, "notes": ["The band edges are the crystal's own, and leave out the face's states in the gap.", "The cut isn't flat, but goes round some atoms.", "The cut breaks 13.4 Ru–S (2.36 Å) and 4.5 S–S (2.19 Å) bonds per nm², for the two new faces together.", "The slab is bare and stoichiometric. A learned potential (PET-OMat) chose its cut and starting positions, from which r²SCAN relaxed it, with its middle held. A reconstruction may have been missed."], "values": {"surface_energy_J_per_m2": 1.65, "ionisation_energy_eV": 5.65, "electron_affinity_eV": 4.77, "ionisation_energy_hse06_eV": 6.1, "electron_affinity_hse06_eV": 4.37, "gap_at_face_eV": 0.18, "filled_surface_states_above_valence_top_eV": 0.42, "empty_surface_states_below_conduction_bottom_eV": 0.28, "tensile_surface_stress_averaged_over_directions_N_per_m": 0.1, "outer_atoms_move_out_from_slab_middle_A": {"S": -0.15}}, "structure": {"cell": {"a": 5.632}, "sites": [["Ru", "4a", 0, 0, 0], ["S", "8c", 0.3879, 0.3879, 0.3879]], "relaxed_in": "r²SCAN", "starting_structure": "a measured one from the Crystallography Open Database", "slab": {"atoms": 60, "thickness_A": 19.9, "surface_cell": {"a": 5.63, "b": 7.96, "gamma": 90.0}}}, "ground_state": {"method": "r²SCAN", "program": "our DFT code", "energy_above_hull_meV_per_atom": 0, "magnetic_order": "none"}, "notes_on_the_results": {"notes": ["The band edges in HSE06 rest on its gap for the crystal, of 1.73 eV. In our tests on eight semiconductors of Ru or Ir, HSE06's gaps were 0.3 eV wider than measured on average, and r²SCAN's were the nearer in six.", "The remaining notes are on the crystal's structure and ground state.", "An estimate puts this formula's other structure higher. It rests on a stored DFT result in ABINIT's r²SCAN, shifted by a fit to the scale of our DFT code's r²SCAN. Only the shift depends on a structure that a learned potential relaxed.", "At its size, the gap in r²SCAN is typically 20 to 40% too narrow, by our tests, and can be under half the real one."]}, "run_times": {"this_property": ["The learned potential PET-OMat, first guess at the structure, which DFT may not use (12 atoms): 10 s on 4 vCPUs (AMD EPYC).", "The learned potential PET-OMat, screening and relaxations of candidate slabs, 3 runs (at most 128 atoms): from 54 s (1 face) to 2.2 min (8 faces) on 16 vCPUs, summing to 4.4 min.", "Our DFT code, r²SCAN relaxation in a fixed cell, 2 runs (16 k-points, cell with vacuum, 4 steps): 23 s (24 atoms) and 2.2 min (36 atoms) on 4 vCPUs.", "Our DFT code, r²SCAN relaxation in a fixed cell, 5 runs (cell with vacuum): from 22 s (48 atoms, 9 k-points, 8 steps) to 48 s (60 atoms, 12 k-points, 4 steps) on 16 vCPUs (AMD EPYC), summing to 3.0 min.", "Our DFT code, r²SCAN single point, 7 runs: from 6 s (12 atoms, 150 k-points) to 78 s (12 atoms, 980 k-points) on 4 vCPUs, summing to 4.0 min.", "Our DFT code, r²SCAN single point, 5 runs (cell with vacuum): from 14 s (48 atoms, 9 k-points) to 48 s (60 atoms, 20 k-points) on 16 vCPUs (AMD EPYC), summing to 2.4 min.", "Our DFT code, r²SCAN single point with band energies, 2 runs (cell with vacuum): 50 s (36 atoms, 25 k-points, bands at 28 k-points) and 79 s (60 atoms, 20 k-points, bands at 22 k-points) on 16 vCPUs (AMD EPYC).", "Our DFT code, r²SCAN single point with band energies (12 atoms, 5×5×5 k-mesh, bands at 1 k-point): 4 s on 4 vCPUs (Intel Xeon 6975P-C).", "Our DFT code, HSE06 single point with band energies (12 atoms, 5×5×5 k-mesh, bands at 3 k-points): 25 s on 16 vCPUs (AMD EPYC).", "Our DFT code, HSE06 single point, 3 runs (9 k-points, cell with vacuum): from 2.4 min (24 atoms) to 12 min (36 atoms) on 16 vCPUs (AMD EPYC), summing to 25 min.", "Together these used 10 vCPU-hours.", "These runs were for 3 cuts of its faces together."]}}